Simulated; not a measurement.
{"formula": "FrAm(PO4)2", "space_group": "C2/m", "property": "refractive index and optical absorption", "method": {"name": "r²SCAN by independent particles, moved to HSE06's gap, without excitons, local fields, phonons or spin–orbit coupling", "program": "dft", "known_error": "We have no test on magnets, and in our tests on 54 other crystals with direct gaps over 1.2 eV, it missed the refractive index measured below the gap by 3% on average."}, "notes": ["Spin–orbit coupling, which is left out, splits a partly filled f shell, and may change the gap and this spectrum markedly.", "The onsets share the error of HSE06's gap. We have no test on such magnets, and in our tests on four magnetic dioxides of actinides HSE06 missed the measured gap by 0.3 eV on average.", "Coordinates of k are in the reciprocal axes of the conventional cell.", "The remaining notes are on the crystal's structure and ground state.", "Nearly all the compounds of Am and Fr from which the hull is built are copies of like elements' compounds, so a missing competing phase is likelier than usual.", "A partly filled 5f shell has several states in r²SCAN, and a calculation can end in one that is up to 0.1 eV per atom above the lowest, with another gap and another ranking of the magnetic orders. An order of the 5f electrons can distort a crystal far more here than it really does: in our tests it strained a cubic one by 3.5%. In our tests against measurement, r²SCAN bound trivalent americium too weakly, by about 0.8 eV for each Am atom, and tetravalent by 0.4. So it can make americium divalent where it really isn't.", "The ground state's moments on americium are the spins alone, without the orbital moments that spin–orbit coupling brings. In trivalent americium, the usual kind, the orbital moment cancels the spin, so americium may really have no moment.", "r²SCAN puts the filled 5f levels of americium too high and the empty ones too low, so the real gap may be much wider than r²SCAN's, as it was by 1.5 to 2 eV in our tests of three dioxides.", "r²SCAN can choose the wrong magnetic order, or give one to a crystal that really has none."], "caution": "Some of these results are doubtful; see the notes after them.", "structure": {"cell": {"a": 8.693, "b": 5.562, "c": 9.039, "beta": 95.78}, "sites": [["Fr", "2a", 0, 0, 0], ["Am", "2c", 0, 0, 0.5], ["P", "4i", 0.3727, 0, 0.6889], ["O", "4i", 0.2442, 0, 0.5553], ["O", "4i", 0.3173, 0, 0.8392], ["O", "8j", 0.0261, 0.2735, 0.3343]], "relaxed_in": "r²SCAN", "starting_structure": "a guess, made by putting other elements into another crystal's structure, with its cell estimated from like compounds, by learned potentials and a fit to DFT's volumes"}, "values": {"refractive_index_at_long_wavelengths": 2.12, "electronic_permittivity": 4.48, "refractive_index_at_589_nm": 2.51, "refractive_index_at_589_nm_by_polarisation": {"at 24° from c": 2.14, "along b": 2.71, "at 30° from a": 2.72}, "birefringence_at_long_wavelengths": 0.215, "birefringence_at_589_nm": 0.581, "abbe_number": null, "onset_of_direct_absorption_at_1_per_μm_eV": 1.55, "onset_above_band_gap_eV": 0.16, "onset_of_direct_absorption_at_10_per_μm_eV": 1.69, "direct_absorption_at_589_nm_per_μm": 24, "efficiency_of_an_ideal_solar_cell_0.5_μm_thick_by_direct_absorption_percent": 27.5}, "ground_state": {"method": "r²SCAN", "program": "dft", "energy_above_hull_meV_per_atom": 65, "magnetic_order": "ferromagnetic", "kind_of_order_is_decided_in_this_method": false}, "notes_on_the_results": {"notes": ["Every transition is moved up by 0.94 eV, which makes the least direct gap 1.43 eV, as in HSE06. The band gap in HSE06 is 1.39 eV, and without phonons nothing is absorbed between the two.", "The transition across r²SCAN's least direct gap, at the zone-boundary point k = (1, 0, −0.5), is forbidden or nearly so: its Kane energy 2|p|²/m is under 0.01 eV. No transition at that point up to 3.0 eV higher has a mean Kane energy of 1 eV.", "Some polarisation reaches 1 per μm at 1.53 eV, and at 1.71 eV all of them do, a spread of 0.18 eV. The first polarisation lies along b and the last at 36° from c, 90° apart.", "Up to 8 eV, the mean ε₂, smoothed by 0.1 eV, has peaks of 5.6 at 2.2 eV, 1.0 at 3.3 eV, 2.5 at 4.4 eV and 0.80 at 6.3 eV.", "Light of 589 nm lies above the direct gap, so the index there is the real part of a complex one, which we haven't tested and which can change fast with the wavelength. The mean index doesn't rise from 656 nm to 486, where it is 2.73 and 1.92, so it has no Abbe number.", "Sunlight (AM1.5G) offers 33.3 mA/cm² above the band gap of 1.39 eV, of which a film 500 nm thick on a mirror, with no reflection at its front, absorbs 27.5. With only the radiative loss of a perfect absorber with that gap, a film's efficiency would be 27.5%. That is as uncertain as the absorption near the edge.", "The shift exceeds the gap that it corrects, so the strength of the absorption near the edge is uncertain. Where that absorption is strong, the index is uncertain too, even at long wavelengths. In a magnet one shift for all transitions is crude, and those within an ion's own shell, which colour many such crystals, are missing. Local fields, which are strong in a molecule or a molecular ion, would lower the index most along its bonds, and can halve the birefringence. With Am, spin–orbit coupling could lower the edge by anything from almost nothing to about 1.2 eV, and no value from this spectrum is corrected for that. If p, d or f levels of Am form a band edge, spin–orbit coupling mixes them, which can brighten a weak or forbidden transition, though not one that parity forbids, and can shrink the spread between polarisations. r²SCAN misplaces the f levels of Am, so the transitions from or to them are unreliable.", "The remaining notes are on the crystal's structure and ground state.", "The crystal's relaxation began in space group P-3m1 with 12 atoms in the primitive cell, and didn't keep that symmetry.", "The magnetic order is undecided, since an order that lay near or below parallel spins in rougher runs has no final run on this structure."]}, "run_times": {"this_property": ["HSE06 single point with band energies, 2 runs (12 atoms, 36 k-points, bands at 8 k-points, spin-polarised): 9.9 to 10 min each on 16 vCPUs (Intel Xeon).", "PBEsol+U single point, 2 runs (12 atoms, 16 k-points, spin-polarised): 36 to 41 s each on 4 vCPUs (Intel Xeon).", "PBEsol+U search for the lowest filling of the orbitals (12 atoms, 16 k-points, spin-polarised, light settings): 89 s on 4 vCPUs (Intel Xeon).", "r²SCAN single point with independent-particle optics, 2 runs (12 atoms, 196 k-points, spin-polarised): 76 s (1 k-point for the optics, 27 empty bands) and 5.8 min (56 empty bands, k·p interpolation between the k-points) on 16 vCPUs (Intel Xeon).", "Together these used 7.4 vCPU-hours."]}}